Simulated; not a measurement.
{"formula": "TlFeScCl6", "space_group": "C2", "property": "band gap", "method": {"name": "HSE06, without phonons or spin–orbit coupling, but for the values that name the coupling", "program": "dft", "known_error": "In our tests on 44 magnetic insulators of 3d metals, HSE06 missed the measured gap, mostly an edge of absorption, by 0.7 eV on average, and was usually too wide."}, "notes": ["Whether the gap is direct is judged in the zone of the magnetic cell, which is twice as large as the crystal's primitive cell and folds its bands.", "Excitations within a partly filled d shell can absorb light far below this gap.", "That is with the moments along c, and is only an estimate, since a magnet's band edges may be other states in the two methods.", "The remaining notes are on the crystal's structure and ground state.", "The crystal's structure is within 0.1 Å of space group P312.", "r²SCAN+U+rVV10 can choose the wrong magnetic order, or give one to a crystal that really has none.", "With a U, an order of the d orbitals can distort a crystal far more than it really does."], "caution": "The crystal's structure or ground state is in some doubt; see the notes after the results.", "structure": {"cell": {"a": 6.465, "b": 11.199, "c": 6.898, "beta": 90.22}, "sites": [["Tl", "2a", 0, 0, 0], ["Fe", "2b", 0, 0.6663, 0.5], ["Sc", "2b", 0, 0.3316, 0.5], ["Cl", "4c", 0.1264, 0.5002, 0.706], ["Cl", "4c", 0.1842, 0.8139, 0.7048], ["Cl", "4c", 0.1859, 0.1874, 0.7102]], "relaxed_in": "r²SCAN+U+rVV10 (U = 2.5 eV on Fe)", "starting_structure": "a calculated one from the Alexandria database"}, "values": {"band_gap_eV": 3.7, "gap_type": "direct", "least_direct_gap_eV": 3.7, "band_gap_with_spin_orbit_eV": 3.67, "sizes_of_the_largest_moments_within_atomic_spheres_μB": {"Fe": 3.62}}, "ground_state": {"method": "r²SCAN+U+rVV10", "program": "dft", "energy_above_hull_meV_per_atom": 25, "band_gap_eV": 3.05, "band_gap_with_spin_orbit_eV": 3.03, "magnetic_order": "antiferromagnetic", "kind_of_order_is_decided_in_this_method": false}, "notes_on_the_results": {"notes": ["The gap with spin–orbit coupling is HSE06's, less the 0.03 eV that the coupling takes from the gap in r²SCAN+U+rVV10 on this structure.", "The remaining notes are on the crystal's structure and ground state.", "The crystal's relaxation began in space group P312 with 9 atoms in the primitive cell, and didn't keep that symmetry.", "The magnetic order is undecided, since the lowest states are too close to rank with confidence.", "The gap depends on the order: in r²SCAN+U+rVV10 and on the same k-points, another state, with a net moment of 4.0 μB per formula unit, has a gap that is 0.06 eV narrower."]}, "run_times": {"this_property": ["HSE06 single point with band energies (18 atoms, 12 k-points, bands at 7 k-points, spin-polarised): 3.7 min on 16 vCPUs (Intel Xeon)."]}}